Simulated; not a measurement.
{"formula": "Na2BiScO4", "space_group": "P2/m", "property": "relaxed structure and formation energy", "method": {"name": "r²SCAN", "program": "dft", "known_error": "On oxides and halides in our tests, it missed measured formation enthalpies by 0.07 eV per atom and volumes by 1% on average. Its competing phases and elements may have used any of our builds. Put on one zero, their energies agreed within 0.13 meV per atom in nine of ten, but about one magnetic run in fifty ended in another state."}, "notes": ["A learned potential took the relaxation's first steps, and DFT finished it. No distortion of lower symmetry was looked for, except any that an order of spins or orbitals brings, so the crystal may be unstable against one.", "The values with spin–orbit coupling rest on a further run, with no atom moved. All the others leave it out. In our tests on four compounds of Pb, formation energies lay 0.12 eV per atom below measured enthalpies on average without the coupling, and 0.03 below with it.", "The hull is built from a list of measured and predicted phases of these elements, in the same method. Most of those were relaxed by a learned potential and then loosely by DFT, which in a few left the potential's cell as it was.", "In our tests the cohesive energies of 22 transition metals missed by 0.4 eV per atom on average, and a compound carries its elements' errors in proportion.", "Without spin–orbit coupling, which lowers free atoms of Tl, Pb, Bi and Po, the cohesive energy is too high.", "A label such as Na1 counts that element's sites, in the structure's order.", "Our list of phases has no other structure of this formula, so none was compared.", "With spin–orbit coupling a gap in r²SCAN is usually too narrow, so it needn't be nearer the real one than the gap without."], "structure": {"cell": {"a": 5.861, "b": 3.317, "c": 5.823, "beta": 109.51}, "sites": [["Na", "1a", 0, 0, 0], ["Na", "1e", 0.5, 0.5, 0], ["Bi", "1f", 0, 0.5, 0.5], ["Sc", "1g", 0.5, 0, 0.5], ["O", "2m", 0.2716, 0, 0.7214], ["O", "2n", 0.2839, 0.5, 0.2908]], "relaxed_in": "r²SCAN", "before_relaxation": {"source": "a calculated one from the Alexandria database", "space_group": "P2/m", "cell": {"a": 5.903, "b": 3.349, "c": 5.918, "beta": 109.32}, "sites": [["Na", "1a", 0, 0, 0], ["Na", "1e", 0.5, 0.5, 0], ["Bi", "1f", 0, 0.5, 0.5], ["Sc", "1g", 0.5, 0, 0.5], ["O", "2m", 0.2706, 0, 0.7202], ["O", "2n", 0.2846, 0.5, 0.2925]]}}, "values": {"formation_energy_eV_per_atom": -2.202, "energy_above_hull_meV_per_atom": 95, "cohesive_energy_eV_per_atom": 4.68, "band_gap_eV": 2.58, "gap_is_direct": false, "least_direct_gap_eV": 2.75, "density_g_per_cm3": 5.66, "volume_Å3_per_atom": 13.34, "magnetic_order": "none", "formation_energy_with_spin_orbit_eV_per_atom": -2.143, "band_gap_with_spin_orbit_eV": 2.26, "least_direct_gap_with_spin_orbit_eV": 2.39, "dimensions_of_bonding": 3, "is_polar": false, "nearest_neighbours_Å": {"Sc–O": 2.15, "Bi–O": 2.36, "Na–O": 2.39}, "neighbours": {"Na1": "6 O (4 at 2.55 and 2 at 2.63 Å) [NaO₆ octahedron, angles 81 to 99°]", "Na2": "6 O (4 at 2.39 and 2 at 2.43 Å) [NaO₆ octahedron, angles 80 to 100°]", "Bi": "6 O (4 at 2.36 and 2 at 2.37 Å) [BiO₆ octahedron, angles 80 to 100°]", "Sc": "6 O (2 at 2.15 and 4 at 2.19 Å) [ScO₆ octahedron, angles 82 to 98°]", "O1": "1 Sc at 2.15 Å, 2 Bi at 2.36 Å and 3 Na (2 at 2.39 and 1 at 2.63 Å)", "O2": "2 Sc at 2.19 Å, 1 Bi at 2.37 Å and 3 Na (1 at 2.43 and 2 at 2.55 Å)"}, "shortest_distances_of_other_pairs_Å": {"Na–Na": 3.32, "Bi–Bi": 3.32, "Sc–Sc": 3.32, "Na–Bi": 3.35, "Na–Sc": 3.35, "Bi–Sc": 3.37}, "lowest_mixture_of_other_formulas": [{"formula": "NaBiO2", "space_group": "C2/c", "share_of_atoms": 0.5, "formation_energy_eV_per_atom": -1.479, "structure_is_from": "the Materials Project"}, {"formula": "NaScO2", "space_group": "R-3m", "share_of_atoms": 0.5, "formation_energy_eV_per_atom": -3.114, "structure_is_from": "the Materials Project"}], "energy_above_that_mixture_meV_per_atom": 95}, "notes_on_the_results": {"notes": ["Through its 6 O, Na1 shares edges with 6 Na, 4 Bi and 2 Sc, and corners with 6 Sc. Through its 6 O, Na2 shares edges with 6 Na, 2 Bi and 4 Sc, and corners with 6 Bi. Through its 6 O, Bi shares edges with 6 Na, 2 Bi and 4 Sc, and corners with 6 Na. Through its 6 O, Sc shares edges with 6 Na, 4 Bi and 2 Sc, and corners with 6 Na.", "The formation energy is relative to bcc Na, rhombohedral Bi, hcp Sc (ferromagnetic in r²SCAN, unlike the real metal; the moments lower that metal by about 40 meV per Sc atom) and O₂ molecules.", "No moments survive from a start with parallel spins.", "The band gap is indirect, from the zone-boundary point k = (0, 0.5, 0) to the zone-boundary point k = (0, 0, 0.5). The least direct gap lies at the zone-boundary point k = (0.5, 0, −0.5). Here k is in the reciprocal axes of the conventional cell.", "Without spin–orbit coupling, a wide gap in r²SCAN of an oxide of Bi is typically within about 10% of the measured edge of absorption."]}, "run_times": {"relaxation_and_ground_state": ["The learned potential PET-MAD, first guess at the structure, which DFT may not use (8 atoms): 35 s on 4 vCPUs (AMD EPYC).", "r²SCAN single point, 3 runs (8 atoms): from 6 s (54 k-points) to 14 s (336 k-points) on 4 vCPUs (Intel Xeon), summing to 29 s.", "r²SCAN relaxation (8 atoms, 80 k-points, 5 steps): 9 s on 4 vCPUs (Intel Xeon).", "r²SCAN single point with band energies, 2 runs (8 atoms, 80 k-points): 8 s (bands at 26 k-points) and 18 s (bands at 146 k-points) on 4 vCPUs (Intel Xeon).", "r²SCAN+SOC single point with band energies (8 atoms, 54 k-points, bands at 11 k-points): 14 s on 4 vCPUs (Intel Xeon).", "r²SCAN+SOC single point with band energies (8 atoms, 54 k-points, with a search for the band edges over many further k-points): 6 s on 16 vCPUs (Intel Xeon).", "Together these used 9.1 vCPU-minutes."]}}